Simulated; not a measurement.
{"formula": "PrRe2", "space_group": "P6_3/mmc", "property": "plasma frequency and Fermi velocity", "method": {"name": "r²SCAN", "program": "Our DFT code and BoltzTraP2 26.3.1", "known_error": "In our tests on 28 metals, its plasma frequencies missed the measured ones by 13% in the median and were mostly too high, most of all in the magnets Fe and FeSn, at 1.7 and 2.6 times the measured."}, "notes": ["BoltzTraP2 interpolated the bands from 488 irreducible k-points. The sums over the Fermi surface are at 300 K, without spin–orbit coupling. The plasma frequency is Drude's, unscreened. All electrons are taken to have one mean free path λ, which isn't calculated. Correlations that make electrons heavier are left out.", "The remaining notes are on the crystal's structure and ground state.", "Pr is calculated as trivalent, with its 4f electrons held in the core, so their moment and levels are left out. Its PAW file is pslibrary's, regenerated with an added f projector that was set by agreement with VASP.", "The ground state's values with spin–orbit coupling are our DFT code's without it, plus the changes that VASP finds in r²SCAN, since our DFT code can't add it with our PAW files that hold 4f electrons in the core."], "values": {"plasma_frequency_eV": 3.5, "rms_fermi_velocity_1e5_m_per_s": 3.47, "resistivity_times_mean_free_path_1e-16_ohm_m2": 16.2, "lowest_plasma_frequency_eV": 3.28, "highest_plasma_frequency_eV": 3.61, "resistivity_times_mean_free_path_along_best_axis_1e-16_ohm_m2": 15.3, "resistivity_times_mean_free_path_along_worst_axis_1e-16_ohm_m2": 18.6}, "structure": {"cell": {"a": 5.523, "c": 8.93}, "sites": [["Pr", "4f", "1/3", "2/3", 0.0622], ["Re", "2a", 0, 0, 0], ["Re", "6h", 0.8306, 0.6612, 0.25]], "relaxed_in": "r²SCAN", "starting_structure": "a calculated one from the Materials Project"}, "ground_state": {"method": "r²SCAN", "program": "our DFT code", "energy_above_hull_meV_per_atom": 86, "magnetic_order_without_4f_moments": "none"}, "notes_on_the_results": {"notes": ["The plasma frequency is 3.61 eV in the ab plane and 3.28 along c, with a root mean square of 3.50. On their own k-mesh, these sums have 0.77 states per eV and atom at the Fermi level.", "The resistivity times λ is 15.3 × 10⁻¹⁶ Ω m² in the ab plane and 18.6 along c, with a harmonic mean of 16.2."]}, "run_times": {"this_property": ["Our DFT code, r²SCAN single point with band energies (12 atoms, 245 k-points, bands at 48 k-points): 14 s on 4 vCPUs (AMD EPYC).", "Our DFT code, r²SCAN single point with band energies, 6 runs (12 atoms, 245 k-points): from 12 s (bands at 95 k-points) to 25 s (bands at 488 k-points) on 16 vCPUs (AMD EPYC), summing to 1.9 min.", "BoltzTraP2, band interpolation and Boltzmann transport, 4 runs (12 atoms, 14 bands): from 4 s (48 irreducible k-points) to 6 s (488 irreducible k-points) on 4 vCPUs (AMD EPYC), summing to 19 s.", "Together these used 33 vCPU-minutes."]}}